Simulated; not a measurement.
{"material": "amorphous As₂₉Ge₁₀In₉Se₅₂", "family": "infrared chalcogenide glasses", "design": {"base": "Se", "second": "In", "second_percent": 9, "third": "Ge", "third_percent": 10, "fourth": "As", "fourth_percent": 29}, "nominal_atomic_percent": {"As": 29.0, "Ge": 10.0, "In": 9.0, "Se": 52.0}, "method": "One cell of this glass, which learned potentials quenched from the melt and DFT then relaxed. One cell's values scatter about the glass's. The melts were cooled under a load, which was chosen to bring six trial glasses near their measured densities. So fast a quench leaves more disorder than a real glass has, and the composition may really crystallise or unmix. VASP then calculated the cells in r²SCAN+rVV10 at one k-point, without spin. A cell counts as relaxed if no force is over 0.15 eV/Å. A learned potential proposes how the ions follow a strain or a field, and directions in which it slides are pinned. That can leave one cell's modulus a fifth too high. The moduli are Voigt's averages, an upper bound. Neighbours are counted within 0.4 Å of the sum of their covalent radii but not across four-membered rings, and their means are over the atoms. The mean bond length averages each kind of bond's median. The formation energy is from the elements' crystals and molecules, whose runs had their own cutoff and k-meshes, with no correction. The electrons' responses are plain r²SCAN's. The spectrum is of independent electrons on a finer mesh, with the empty bands raised by HSE06's shift. Tauc's line is fitted where α is 100,000 to 400,000 per cm. The index is at 1550 nm, from that spectrum alone. The index leaves out the defects' absorption, below the Tauc gap or under 0.25 eV in r²SCAN. A nearly gapless cell's index can be a fifth from the others'.", "check_against_measurements": {"summary": "Against measurements on chalcogenide films and glasses, this method's mean error, and its root-mean-square error in a change, were: density 3% low and 4% (32 cases, and 1 with no value); Young's modulus 14% low and 20% (32 cases); index 7% high and 11% (18 cases); dielectric constant κ 4% high and 24% (8 cases, and 2 with no value); Tauc gap 22% low and 29% (27 cases). Over amorphous materials of all sorts, they were 1% high and 2% for 50 bond lengths, and 1% high and 13% for 53 coordination numbers. Between like materials the Tauc gap did no better than predicting no change. There were too few cases to judge dielectric constant κ. No formation energy or thermal conductivity was compared.", "properties": {"density": {"bar": "met", "least_change_taken_as_resolved": "10%"}, "Young's modulus": {"bar": "missed, with an error in a change of 20%, against a bar of 13% and 44% for predicting no change", "least_change_taken_as_resolved": "22%"}, "refractive index": {"bar": "missed, with an error in a change of 11%, against a bar of 3.5% and 22% for predicting no change", "least_change_taken_as_resolved": "13%"}, "mean bond length": {"bar": "missed, with an error in a change of 2.7% among films, against a bar of 2% and 22% for predicting no change", "least_change_taken_as_resolved": "4%"}, "mean coordination number": {"bar": "missed, with an error in a change of 13% (15% among films), against a bar of 10% and 69% for predicting no change", "least_change_taken_as_resolved": "17%"}}, "failed": {"Tauc gap, between like materials": "an error in a change of 29%, against a bar of 9% and 24% for predicting no change"}}, "atoms_in_the_cell": {"As": 29, "Ge": 10, "In": 9, "Se": 52}, "density_g_per_cm3": 4.849, "youngs_modulus_gpa": 25.198, "mean_coordination": 2.88, "mean_bond_length_angstrom": 2.505, "formation_energy_ev_per_atom": -0.173, "bulk_modulus_gpa": 21.23, "shear_modulus_gpa": 9.675, "failures": [], "structure_from_the_learned_potential": {"cubic_cell_side_angstrom": 14.019, "positions_angstrom": {"As": [[13.392, 2.231, 11.892], [0.77, 2.868, 13.853], [11.775, 4.041, 12.588], [10.213, 7.932, 6.618], [6.588, 1.766, 4.504], [12.984, 2.278, 8.35], [4.315, 8.502, 9.875], [3.268, 4.548, 1.255], [0.44, 13.387, 0.534], [6.65, 11.13, 13.483], [4.621, 12.771, 8.707], [8.957, 4.183, 4.633], [7.346, 12.013, 1.783], [12.453, 3.072, 5.293], [1.306, 8.166, 13.339], [4.318, 4.272, 12.957], [10.72, 4.661, 6.313], [5.227, 6.545, 8.577], [11.86, 0.972, 6.47], [11.528, 11.785, 7.346], [13.429, 4.944, 0.173], [0.357, 6.19, 12.251], [8.469, 12.028, 9.823], [4.729, 3.417, 4.62], [9.655, 10.414, 8.244], [0.54, 0.303, 8.53], [1.988, 7.635, 9.895], [11.302, 9.52, 9.867], [13.194, 9.034, 0.358]], "Ge": [[8.32, 1.921, 10.022], [5.731, 1.289, 11.485], [11.083, 12.49, 1.567], [5.434, 4.391, 2.453], [7.028, 7.568, 12.25], [1.433, 7.27, 3.059], [10.023, 10.499, 4.329], [11.181, 3.284, 2.13], [4.028, 9.76, 6.208], [1.961, 4.341, 12.286]], "In": [[6.7, 11.913, 5.508], [9.88, 9.554, 12.311], [3.845, 11.751, 2.574], [2.509, 6.464, 6.553], [2.945, 11.475, 11.883], [9.451, 6.112, 9.788], [0.148, 11.411, 3.853], [8.205, 5.102, 1.027], [2.941, 0.665, 5.652]], "Se": [[9.648, 12.087, 11.942], [13.925, 13.813, 6.223], [9.265, 0.063, 8.791], [7.757, 2.925, 6.301], [9.017, 13.657, 1.182], [4.012, 1.865, 12.99], [9.16, 12.568, 5.036], [7.695, 8.979, 0.068], [4.37, 10.476, 13.985], [3.051, 2.078, 3.545], [6.876, 2.916, 1.288], [0.24, 3.583, 6.766], [2.674, 1.295, 8.136], [8.136, 5.511, 12.376], [5.032, 7.354, 6.266], [12.419, 13.367, 3.311], [0.987, 3.244, 10.384], [3.38, 5.016, 8.568], [9.86, 2.126, 3.714], [6.503, 6.488, 2.411], [11.442, 7.754, 13.317], [10.015, 3.481, 9.655], [3.164, 6.953, 1.416], [8.703, 8.629, 4.804], [10.952, 2.265, 0.005], [1.569, 5.368, 4.433], [8.563, 6.288, 7.23], [1.359, 11.276, 1.422], [5.57, 13.625, 1.966], [12.41, 12.545, 13.598], [4.684, 7.363, 11.981], [10.5, 10.234, 2.032], [13.033, 10.984, 9.045], [7.938, 1.435, 12.316], [2.484, 12.25, 4.898], [11.833, 6.543, 5.427], [0.986, 9.502, 11.303], [13.378, 3.084, 3.079], [12.165, 10.188, 5.517], [13.207, 7.599, 2.313], [5.64, 0.255, 6.105], [6.045, 2.45, 9.435], [8.099, 8.541, 10.374], [2.728, 11.504, 9.214], [1.408, 13.491, 12.388], [5.464, 10.147, 4.033], [10.53, 5.523, 2.034], [6.038, 10.849, 7.824], [5.374, 12.943, 11.065], [11.813, 7.254, 9.28], [1.857, 9.203, 4.309], [1.332, 8.429, 7.756]]}}, "structure_relaxed_by_dft": {"cubic_cell_side_angstrom": 14.015, "positions_angstrom": {"As": [[13.376, 2.315, 11.972], [0.849, 2.898, 13.922], [11.877, 4.187, 12.76], [10.238, 7.907, 6.714], [6.578, 1.742, 4.478], [13.082, 2.463, 8.3], [4.316, 8.492, 9.863], [3.255, 4.609, 1.231], [0.52, 13.365, 0.574], [6.645, 11.154, 13.365], [4.559, 12.793, 8.593], [8.929, 4.2, 4.581], [7.318, 12.012, 1.726], [12.541, 3.134, 5.2], [1.214, 8.183, 13.283], [4.339, 4.317, 12.951], [10.636, 4.623, 6.339], [5.22, 6.529, 8.543], [11.872, 1.127, 6.463], [11.444, 11.773, 7.302], [13.595, 5.011, 0.345], [0.261, 6.193, 12.233], [8.48, 12.1, 9.871], [4.697, 3.365, 4.563], [9.614, 10.408, 8.293], [0.538, 0.396, 8.608], [1.954, 7.621, 9.873], [11.323, 9.576, 9.913], [13.058, 9.11, 0.118]], "Ge": [[8.395, 1.939, 10.059], [5.709, 1.367, 11.433], [11.078, 12.426, 1.617], [5.428, 4.371, 2.404], [6.974, 7.555, 12.251], [1.467, 7.317, 2.983], [9.962, 10.397, 4.361], [11.184, 3.183, 2.136], [4.053, 9.763, 6.234], [1.946, 4.394, 12.299]], "In": [[6.683, 11.929, 5.483], [9.782, 9.533, 12.325], [3.787, 11.844, 2.807], [2.435, 6.407, 6.473], [2.984, 11.555, 11.797], [9.554, 6.088, 9.948], [0.066, 10.905, 3.589], [8.303, 5.091, 1.082], [2.838, 0.649, 5.616]], "Se": [[9.675, 12.098, 11.989], [13.875, 13.784, 6.34], [9.34, 0.094, 8.807], [7.656, 3.004, 6.267], [9.046, 13.655, 1.227], [3.992, 1.887, 12.956], [9.175, 12.521, 5.033], [7.631, 8.996, 0.067], [4.383, 10.588, 13.868], [3.063, 1.984, 3.426], [6.929, 2.908, 1.275], [0.419, 3.551, 6.622], [2.707, 1.29, 8.14], [8.151, 5.516, 12.406], [5.015, 7.333, 6.24], [12.489, 13.08, 3.394], [0.99, 3.251, 10.415], [3.393, 4.966, 8.471], [9.827, 2.096, 3.748], [6.508, 6.48, 2.376], [11.314, 7.675, 13.322], [10.182, 3.453, 9.867], [3.258, 7.032, 1.413], [8.641, 8.542, 4.91], [10.911, 2.288, 13.988], [1.493, 5.353, 4.274], [8.662, 6.132, 7.366], [1.537, 11.236, 1.328], [5.546, 13.621, 2.013], [12.43, 12.589, 13.667], [4.642, 7.302, 11.964], [10.402, 10.157, 2.031], [13.006, 11.01, 8.995], [7.905, 1.376, 12.315], [2.314, 12.2, 5.008], [11.827, 6.506, 5.515], [0.997, 9.509, 11.235], [13.396, 2.79, 2.953], [12.055, 10.056, 5.591], [13.256, 8.254, 2.413], [5.597, 0.258, 6.096], [6.142, 2.551, 9.412], [8.045, 8.511, 10.358], [2.69, 11.484, 9.138], [1.334, 13.486, 12.343], [5.459, 10.128, 4.008], [10.647, 5.476, 2.121], [6.059, 10.855, 7.815], [5.34, 13.022, 10.925], [11.841, 7.307, 9.298], [1.948, 9.1, 4.428], [1.288, 8.392, 7.726]]}}, "run_times": ["melt and quench on a learned NEP in LAMMPS, and an anneal on PET-MAD-S 1.6, 6 runs (100 atoms): 841 to 880 s each on 4 vCPUs (AMD EPYC).", "r²SCAN+rVV10 relaxation in VASP, 6 runs (100 atoms): 454 to 1,321 s each on 16 vCPUs (AMD EPYC, Intel Xeon).", "r²SCAN response to a field in VASP, with no result: 120 s on 16 vCPUs (AMD EPYC).", "r²SCAN+rVV10 elastic constants in VASP, 5 runs (100 atoms): 554 to 837 s each on 16 vCPUs (AMD EPYC, Intel Xeon).", "HSE06 levels in VASP, 4 runs (100 atoms): 233 to 394 s each on 16 vCPUs (AMD EPYC).", "r²SCAN optical spectrum in VASP, 4 runs (100 atoms): 419 to 993 s each on 16 vCPUs (AMD EPYC).", "r²SCAN response to a field in VASP, 3 runs (100 atoms): 995 to 1,564 s each on 16 vCPUs (Intel Xeon).", "r²SCAN+rVV10 force constants in VASP, 3 runs (100 atoms): 438 to 940 s each on 16 vCPUs (AMD EPYC, Intel Xeon).", "r²SCAN+rVV10 elastic constants in VASP, with no result: 1,696 s on 16 vCPUs (AMD EPYC)."]}